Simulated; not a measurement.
{"formula": "Sr10Al4Si6O", "space_group": "Immm", "property": "surface energy and work function", "of": {"face": "(0 0 1)", "termination": "2 Sr, with Sr at 0.71 Å beneath it as cut"}, "method": {"name": "r²SCAN on a slab", "program": "dft", "known_error": "In our r²SCAN tests, work functions were 0.2 eV too low on average and up to 0.7 (37 faces of 16 crystals), and five elements' mean surface energies within 21% of measurement; compounds' are untested."}, "notes": ["The surface stress is rough: in our test on one face of a metal, it went from 0.8 to 1.9 N/m with the mesh and the thickness.", "The slab is bare and stoichiometric. A learned potential (PET-OMat) chose its cut and starting positions, from which r²SCAN relaxed it. A reconstruction may have been missed, and no other thickness was tried."], "structure": {"cell": {"a": 4.828, "b": 13.347, "c": 18.452}, "sites": [["Sr", "2a", 0, 0, 0], ["Sr", "2c", 0.5, 0.5, 0], ["Sr", "4g", 0, 0.3137, 0], ["Sr", "4j", 0.5, 0, 0.3451], ["Sr", "8l", 0, 0.1622, 0.1936], ["Al", "8l", 0, 0.3427, 0.4293], ["Si", "4j", 0.5, 0, 0.1456], ["Si", "8l", 0, 0.179, 0.3687], ["O", "2d", 0.5, 0, 0.5]], "relaxed_in": "r²SCAN", "starting_structure": "a calculated one from the Materials Project", "slab": {"atoms": 42, "thickness_A": 18.5, "surface_cell": {"a": 4.83, "b": 13.35, "gamma": 90.0}}}, "values": {"surface_energy_J_per_m2": 0.46, "work_function_eV": 2.41, "tensile_surface_stress_averaged_over_directions_N_per_m": 1.0, "outer_atoms_move_out_from_slab_middle_A": {"Sr": 0.01}}, "ground_state": {"method": "r²SCAN", "program": "dft", "energy_above_hull_meV_per_atom": 11, "magnetic_order": "none"}, "notes_on_the_results": {"notes": ["The cut breaks 6.2 Sr–Si (3.24 Å) and 6.2 Sr–Sr (3.96 Å) bonds per nm², besides 3.1 Sr–Si (3.68 Å) contacts, for the two new faces together."]}, "run_times": {"this_property": ["The learned potential PET-OMat, first guess at the structure, which DFT may not use (21 atoms): 8 s on 4 vCPUs (Intel Xeon).", "The learned potential PET-OMat, screening and relaxations of candidate slabs, 3 runs (at most 112 atoms): from 41 s (1 face) to 3.2 min (15 faces) on 16 vCPUs, summing to 5.0 min.", "r²SCAN relaxation in a fixed cell, 4 runs (cell with vacuum): from 43 s (21 atoms, 32 k-points, 5 steps) to 2.0 min (105 atoms, 6 k-points, 6 steps) on 16 vCPUs (AMD EPYC), summing to 4.6 min.", "r²SCAN single point, 8 runs: from 49 s (21 atoms, 60 k-points, cell with vacuum) to 2.9 min (42 atoms, 216 k-points) on 16 vCPUs (AMD EPYC), summing to 12 min.", "Together these used 5.8 vCPU-hours.", "These runs were for 4 cuts of its faces together."]}}